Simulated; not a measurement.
{"formula": "Zn3O(SO4)2", "space_group": "P2_1/m", "property": "Seebeck coefficient against doping and temperature", "of": {"carriers": "holes"}, "method": {"name": "Boltzmann equation at a constant relaxation time, on HSE06's bands with spin–orbit coupling, as our own script fitted them to its levels and r²SCAN's", "program": "The DFT code and BoltzTraP2 26.3.1", "known_error": "In our only tests with gaps over 1 eV in r²SCAN, on three oxides and TiCoSb, whose gaps reach 2.2 eV, it fell short of all 14 measured coefficients, typically by a third."}, "notes": ["BoltzTraP2 interpolated the bands from 142 k-points that symmetry leaves distinct, and misses further points near the edges by about 1 meV.", "Each mass is that of one parabolic band with as many holes and the same conductivity or Seebeck coefficient.", "The values without an axis are for grains of all orientations side by side. In so low a symmetry the axes are the conductivity's principal ones, which are found anew at each doping and temperature.", "While one sign of carrier conducts, the coefficient depends on how the relaxation time changes with energy, and not on its length. The second set of values has scattering in proportion to the density of states, which in doped crystals missed measurements by more, nearly always falling short, and sometimes had the wrong sign.", "The highest power factor is sought among the dopings of 10¹⁷ to 10²¹ per cm³ that give the coefficient the carriers' own sign, and leave the Fermi level within 0.5 eV of the gap.", "Doping only moves the Fermi level in the static crystal's bands, which is crude at 10²¹ per cm³. Phonon drag and polarons are left out, and whether the crystal can be so doped or so heated isn't calculated.", "The remaining notes are on the crystal's structure and ground state.", "The gap in r²SCAN is typically 20 to 30% too narrow, by our tests."], "values": {"net_doping_per_cm3": [1e+18, 1e+19, 1e+20, 1e+21], "seebeck_coefficient_microvolt_per_K": {"300 K": [620, 422, 231, 72], "600 K": [702, 504, 307, 120], "900 K": [746, 548, 350, 158]}, "seebeck_coefficient_with_scattering_by_density_of_states_microvolt_per_K": {"300 K": [552, 355, 168, 37], "600 K": [646, 448, 252, 76], "900 K": [696, 498, 301, 112]}, "seebeck_coefficient_by_axis_microvolt_per_K": {"best conducting": {"300 K": [627, 429, 239, 77], "600 K": [708, 509, 312, 122], "900 K": [749, 551, 353, 160]}, "second": {"300 K": [618, 420, 229, 69], "600 K": [700, 502, 305, 119], "900 K": [744, 546, 348, 156]}, "third": {"300 K": [598, 400, 208, 60], "600 K": [685, 487, 291, 112], "900 K": [736, 538, 340, 153]}}, "conductivity_over_relaxation_time_1e18_per_ohm_m_s": {"300 K": [0.011, 0.11, 1.0, 8.0], "600 K": [0.0079, 0.079, 0.77, 6.2], "900 K": [0.0059, 0.059, 0.58, 4.9]}, "conductivity_over_relaxation_time_by_axis_1e18_per_ohm_m_s": {"best conducting": {"300 K": [0.016, 0.16, 1.6, 13], "600 K": [0.013, 0.13, 1.3, 10], "900 K": [0.0098, 0.098, 0.96, 8.2]}, "second": {"300 K": [0.011, 0.11, 1.1, 8.2], "600 K": [0.0083, 0.082, 0.8, 6.4], "900 K": [0.0061, 0.061, 0.6, 5.0]}, "third": {"300 K": [0.0043, 0.043, 0.4, 2.4], "600 K": [0.0027, 0.027, 0.26, 1.9], "900 K": [0.0019, 0.019, 0.19, 1.5]}}, "fermi_level_below_the_valence_band_top_eV": {"300 K": [-0.12, -0.06, 0.0, 0.11], "600 K": [-0.31, -0.19, -0.07, 0.08], "900 K": [-0.52, -0.34, -0.16, 0.04]}, "conductivity_mass_in_electron_masses": {"300 K": [2.7, 2.7, 2.8, 3.5], "600 K": [3.6, 3.6, 3.6, 4.5], "900 K": [4.7, 4.8, 4.8, 5.7]}, "seebeck_mass_in_electron_masses": {"300 K": [2.7, 2.7, 2.7, 2.5], "600 K": [2.5, 2.5, 2.5, 2.3], "900 K": [2.4, 2.4, 2.3, 2.2]}, "highest_power_factor_over_relaxation_time_1e10_W_per_m_K2_s": {"300 K": 6.5, "600 K": 11, "900 K": 13}, "doping_at_that_power_factor_per_cm3": {"300 K": 3e+20, "600 K": 5e+20, "900 K": 7e+20}, "seebeck_coefficient_at_that_power_factor_microvolt_per_K": {"300 K": 149, "600 K": 180, "900 K": 186}, "gap_of_these_bands_eV": 5.62}, "structure": {"cell": {"a": 7.397, "b": 6.651, "c": 7.934, "beta": 117.83}, "sites": [["Zn", "2a", 0, 0, 0], ["Zn", "2e", 0.1662, 0.25, 0.7778], ["Zn", "2e", 0.3743, 0.25, 0.2572], ["S", "2e", 0.5556, 0.25, 0.7143], ["S", "2e", 0.8489, 0.25, 0.3], ["O", "2e", 0.1301, 0.25, 0.008], ["O", "2e", 0.3983, 0.25, 0.5135], ["O", "2e", 0.4529, 0.25, 0.8351], ["O", "2e", 0.6333, 0.25, 0.2556], ["O", "2e", 0.9775, 0.25, 0.506], ["O", "4f", 0.1085, 0.5698, 0.7869], ["O", "4f", 0.3108, 0.5703, 0.2422]], "relaxed_in": "r²SCAN", "starting_structure": "a measured one from the Crystallography Open Database"}, "ground_state": {"method": "r²SCAN", "program": "dft", "energy_above_hull_meV_per_atom": 6, "magnetic_order": "none"}, "notes_on_the_results": {"notes": ["The bands are r²SCAN's, corrected by a fit to HSE06's own levels at 39 k-points. Near the edges the fit misses a point that is left out of it by about 6 meV, on average.", "The bands have a gap of 5.62 eV, against a gap of 4.17 eV in r²SCAN with spin–orbit coupling.", "Within 0.3 eV of their top, the valence bands have maxima at Γ (one valley) and at the zone-boundary point k = (0, 0.5, 0) (one valley, 0.23 eV lower). Here k is in the reciprocal axes of the conventional cell. Valleys with a barrier of under 15 meV between them count as one."]}, "run_times": {"this_property": ["r²SCAN+SOC single point with band energies, 5 runs (28 atoms, 36 k-points): from 22 s (bands at 9 k-points) to 44 s (bands at 40 k-points) on 16 vCPUs (AMD EPYC), summing to 3.2 min.", "Gaussian-process model of a hybrid's correction to the bands, 3 runs: 1 to 2 s each on 4 vCPUs (AMD EPYC), summing to 5 s.", "HSE06+SOC single point with band energies, 5 runs (28 atoms, 20 k-points, bands at 6 k-points, light settings): 93 s to 1.7 min each on 32 vCPUs (AMD EPYC), summing to 8.2 min.", "BoltzTraP2, band interpolation and Boltzmann transport (28 atoms, 13 bands, 142 irreducible k-points): 6 s on 4 vCPUs (AMD EPYC).", "BoltzTraP2, band interpolation and search for valleys (28 atoms, 13 bands, 142 irreducible k-points): 3 s on 4 vCPUs (AMD EPYC).", "Together these used 5.2 vCPU-hours."]}}